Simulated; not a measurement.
{"material": "amorphous SiO₂/largely crystalline HfO₂ with an oxide layer of Tm, at 10.9×10¹⁴ cations/cm²", "family": "thinner and thicker dipole layers between amorphous silica and largely crystalline hafnia", "design": {"dopant": "Tm", "codopant": null, "share": 50, "cations": 12}, "added_cations_1e14_per_cm2": {"Tm": 10.88}, "method": "Learned potentials made this structure. NEP89 quenched the two films, and PET-MAD relaxed them, and then, with every mass set to 25 u, melted the middle of the stack at 5000 K, held it at 3200 K for 4.5 ps, cooled it to 1400 K in 9 ps and then to 100 K, and relaxed it. r²SCAN in our DFT code at 500 eV (PAW, Γ point, dipole correction) then relaxed it for up to 12 steps, towards 0.12 eV/Å. Atoms tagged 0 stayed where the potentials put them, and those tagged 2 moved as one body. The undoped stacks' and crystalline oxides' values were calculated beforehand in our DFT code, with the same PAW files. A threshold shift is the vacuum step of a blank, which is the same stack with a layer of HfO₂, less this stack's. The learned potential is poor for open 4f shells, so it melted Lu in place of Tm, and only the DFT relaxation tells the two apart. There Tm is trivalent, with its 4f electrons held in the core, so their levels are left out of the gap. The blank's layer has as many cations as this one. What HSE06 adds to the blank is taken from a blank with eight. No cell was tested for whether bonds still join the silica to the hafnia.", "check_against_measurements": "At this dose the method failed its check. With La, Al and Y, mean shifts from the blank were 0.37 V off, where predicting no shift gives 0.29, though the three came out in the measured order. From the stack with no layer, which wasn't the check's zero, they were 0.20 V off. The measured values were interpolated or scaled from other doses, and the other elements and quantities are unchecked at this one. No measured shift was compared for Tm.", "limits": "There is no silicon channel, gate metal or fixed charge, and the layer was put at the interface by hand. The potentials have no explicit long-range electrostatics. PET-MAD's energies favour large dipoles more than r²SCAN's do, so it probably exaggerates differences between layers. The slab's free faces can set its gap. The melt's height is fixed by an assumed volume for each oxide, which the added thickness mostly repeats.", "note": "This is one small glass. Its step scatters from glass to glass by 0.6 to 1.2 V, depending on the layer, so only the mean of many is a prediction. A state's shares are as our DFT code divides it among the atoms, and another division would give other shares.", "caution": "Some of these results are doubtful; see the notes after them.", "zero_of_the_shifts": "The blank only adds HfO₂ to HfO₂, which should shift nothing, yet its vacuum step lies 0.41 ± 0.05 V from that of the stack with no layer, for an unknown cause. So the zero of these shifts is unsure by about that much, and those from the blank were mostly more negative than the measured ones. This layer's mean shift is negative from the blank and positive from the stack with no layer, so the calculation doesn't show which way it moves a threshold.", "threshold_shift_of_all_cells_V": {"mean": -0.392, "standard_error": 0.08, "cells": 128, "mean_from_the_stack_with_no_layer": 0.018}, "r2SCAN": {"vacuum_step_hafnia_less_silica_eV": -1.174, "slab_gap_eV": 4.525, "highest_filled_state_shares": {"O": 0.95, "Si": 0.01, "Hf": 0.0, "Tm": 0.03}, "lowest_empty_state_shares": {"O": 0.4, "Si": 0.0, "Hf": 0.6, "Tm": 0.0}, "threshold_shift_V": -0.376, "largest_force_left_eV_per_angstrom": 0.069, "dopants": {"Tm": {"effective_coordination_number": 5.09, "oxygen_bond_angstrom": 2.198, "share_of_its_oxygens_on_Si": 0.38, "share_of_its_oxygens_on_Hf": 0.55}}, "Si_O_Si_bridges": 41, "oxygens_on_one_Si": 14, "O_O_bonds": 0}, "structure_from_the_learned_potentials": {"cell_angstrom": [10.5, 10.5, 31.0], "elements": "O Si O Si O O O Si O O Si Si O O Si Si O Si O Si O O O O O O Si O O Si Si O Si O O O O O O O O O Si O Si Si Si Si O O O O O O O O Si Si O O O O Si Si O O Si O O O O Si O O Hf O Hf O O O O O O O Hf Hf O Hf O O O O O O O O O O O Hf O Hf O O O Hf Hf O Hf O Hf O O O O Hf O O O O O Hf Hf Hf O Hf O Hf O O O O O Hf Hf O Hf Hf Hf O Hf O Hf O Tm Tm Tm O Tm Tm Tm O Tm O Tm O O O Tm Tm O O O O Tm O O O O O O O O Tm", "tags": "100110101110011100010110001110011100100000011001011110001000101100111110121121111111111222122111222222212111222122212121222111112221211222211122111111111111111111111111111111", "positions_angstrom": [[1.246, 0.156, 21.434], [8.084, 5.656, 6.87], [2.458, 1.23, 8.066], [8.599, 6.406, 16.295], [4.739, 4.055, 11.527], [4.621, 7.228, 5.775], [2.785, 2.922, 10.086], [8.967, 0.831, 7.454], [4.147, 6.517, 10.262], [6.279, 8.209, 10.907], [3.688, 4.563, 15.441], [7.81, 8.662, 7.071], [7.625, 8.585, 8.704], [8.236, 6.488, 10.869], [4.787, 5.136, 12.722], [6.74, 9.334, 9.846], [8.011, 5.58, 8.498], [2.859, 3.557, 6.037], [8.404, 7.239, 6.543], [7.111, 7.126, 11.803], [5.014, 1.647, 7.513], [8.002, 7.97, 12.879], [0.409, 3.282, 12.423], [6.356, 9.006, 6.439], [0.539, 3.223, 8.234], [4.599, 8.04, 8.238], [4.343, 2.684, 10.774], [9.398, 4.288, 10.488], [6.092, 6.098, 12.53], [5.016, 5.669, 6.189], [3.93, 6.607, 8.664], [7.459, 0.01, 10.73], [1.226, 7.394, 9.493], [3.466, 6.119, 12.696], [9.648, 1.973, 6.506], [4.716, 5.544, 7.767], [7.373, 5.364, 15.836], [10.43, 6.488, 9.222], [6.643, 5.344, 6.105], [5.637, 10.237, 9.028], [2.336, 6.854, 8.422], [2.965, 3.714, 7.648], [6.07, 1.26, 8.66], [8.53, 2.112, 11.789], [3.343, 7.255, 11.498], [10.417, 3.417, 6.716], [4.815, 8.59, 6.709], [9.323, 8.921, 12.582], [9.85, 0.458, 8.749], [0.844, 0.632, 10.86], [8.749, 10.364, 13.158], [2.166, 4.918, 14.913], [1.76, 7.162, 11.039], [3.967, 4.629, 5.442], [7.546, 1.38, 8.012], [0.984, 8.976, 9.314], [7.717, 0.776, 12.159], [3.644, 0.997, 6.924], [3.87, 9.921, 6.494], [9.304, 4.615, 6.485], [3.942, 1.549, 11.83], [1.226, 3.705, 5.733], [9.064, 5.69, 9.747], [9.383, 3.525, 11.965], [8.76, 9.914, 6.666], [3.258, 1.998, 5.677], [0.038, 10.109, 9.971], [3.787, 8.678, 12.022], [5.629, 2.286, 9.862], [9.644, 9.146, 11.007], [0.043, 8.405, 13.478], [2.073, 2.758, 8.601], [9.843, 10.42, 15.847], [3.213, 9.166, 23.736], [6.642, 1.827, 17.764], [8.449, 7.84, 21.954], [1.461, 8.052, 24.022], [1.435, 7.921, 21.863], [3.227, 7.963, 19.853], [3.528, 4.965, 20.485], [5.147, 7.905, 17.829], [6.127, 5.456, 19.891], [5.575, 3.636, 17.961], [1.556, 2.678, 21.846], [4.808, 9.277, 19.31], [3.087, 6.707, 21.378], [3.08, 10.468, 19.397], [10.212, 0.139, 25.124], [8.46, 4.236, 25.551], [4.959, 4.236, 25.558], [2.168, 7.809, 15.019], [8.463, 1.43, 25.5], [1.464, 9.49, 25.548], [1.192, 5.503, 21.167], [8.425, 2.436, 21.986], [3.284, 2.616, 19.578], [10.211, 9.166, 23.735], [8.46, 9.488, 25.55], [4.961, 6.679, 25.501], [3.213, 5.386, 25.127], [10.208, 1.389, 23.54], [3.213, 0.135, 25.127], [1.458, 6.68, 25.493], [6.591, 2.247, 19.829], [1.457, 1.432, 25.497], [8.61, 9.399, 19.397], [9.206, 4.427, 19.076], [8.475, 2.859, 18.04], [6.712, 0.137, 25.127], [3.214, 3.916, 23.736], [8.46, 2.801, 24.025], [6.825, 8.368, 19.868], [6.707, 3.917, 23.737], [3.213, 1.389, 23.545], [4.962, 9.487, 25.554], [9.782, 1.27, 17.258], [6.706, 6.64, 23.545], [7.936, 0.074, 17.878], [6.709, 9.168, 23.735], [5.228, 10.425, 21.037], [10.211, 6.638, 23.54], [8.46, 8.052, 24.024], [6.71, 5.385, 25.129], [10.149, 6.806, 21.42], [4.307, 5.831, 16.264], [6.81, 6.852, 21.225], [7.199, 1.66, 15.827], [1.687, 3.842, 20.168], [1.464, 4.238, 25.55], [3.213, 6.64, 23.543], [4.965, 1.43, 25.503], [4.98, 7.447, 21.848], [8.463, 6.677, 25.494], [10.152, 1.417, 21.371], [5.075, 3.68, 19.98], [10.212, 3.914, 23.735], [4.961, 8.049, 24.026], [1.463, 2.8, 24.023], [10.212, 5.386, 25.124], [10.072, 8.006, 19.763], [6.751, 1.216, 21.496], [1.149, 1.948, 17.485], [4.96, 2.799, 24.027], [6.71, 1.391, 23.543], [6.016, 5.862, 17.609], [4.44, 10.328, 13.163], [3.24, 1.115, 21.322], [5.215, 0.418, 18.01], [3.163, 1.259, 17.588], [1.236, 9.734, 15.02], [7.532, 9.908, 15.317], [5.033, 2.615, 21.827], [0.96, 6.482, 14.101], [0.625, 4.674, 18.47], [4.024, 8.244, 16.035], [10.034, 5.928, 15.648], [10.298, 2.928, 20.068], [8.465, 5.964, 17.92], [1.795, 1.753, 12.199], [8.068, 3.531, 14.98], [8.451, 0.095, 20.974], [3.308, 3.229, 16.313], [8.722, 5.511, 20.737], [5.424, 9.356, 14.893], [1.395, 9.266, 19.917], [9.867, 2.858, 15.788], [8.598, 4.304, 13.134], [2.754, 9.928, 16.572], [6.409, 0.802, 13.061], [4.713, 4.343, 14.146], [2.383, 0.45, 13.761], [8.15, 7.941, 16.119], [10.295, 0.097, 19.035], [1.043, 3.872, 16.464]]}, "structure_after_r2SCAN": {"cell_angstrom": [10.5, 10.5, 31.0], "elements": "O Si O Si O O O Si O O Si Si O O Si Si O Si O Si O O O O O O Si O O Si Si O Si O O O O O O O O O Si O Si Si Si Si O O O O O O O O Si Si O O O O Si Si O O Si O O O O Si O O Hf O Hf O O O O O O O Hf Hf O Hf O O O O O O O O O O O Hf O Hf O O O Hf Hf O Hf O Hf O O O O Hf O O O O O Hf Hf Hf O Hf O Hf O O O O O Hf Hf O Hf Hf Hf O Hf O Hf O Tm Tm Tm O Tm Tm Tm O Tm O Tm O O O Tm Tm O O O O Tm O O O O O O O O Tm", "tags": "100110101110011100010110001110011100100000011001011110001000101100111110121121111111111222122111222222212111222122212121222111112221211222211122111111111111111111111111111111", "positions_angstrom": [[1.3, 0.497, 21.217], [8.084, 5.656, 6.87], [2.458, 1.23, 8.066], [8.698, 6.668, 16.07], [4.757, 4.129, 11.475], [4.621, 7.228, 5.775], [2.793, 2.968, 10.073], [8.967, 0.831, 7.454], [4.172, 6.541, 10.251], [6.312, 8.255, 10.92], [3.743, 4.762, 15.347], [7.81, 8.662, 7.071], [7.625, 8.585, 8.704], [8.288, 6.533, 10.85], [4.836, 5.211, 12.666], [6.76, 9.361, 9.839], [8.011, 5.58, 8.498], [2.859, 3.557, 6.037], [8.404, 7.239, 6.543], [7.171, 7.169, 11.787], [5.014, 1.647, 7.513], [8.054, 8.012, 12.862], [0.412, 3.393, 12.353], [6.356, 9.006, 6.439], [0.539, 3.223, 8.234], [4.599, 8.04, 8.238], [4.367, 2.75, 10.74], [9.406, 4.284, 10.384], [6.146, 6.147, 12.495], [5.016, 5.669, 6.189], [3.93, 6.607, 8.664], [7.472, 0.074, 10.674], [1.221, 7.395, 9.489], [3.523, 6.207, 12.66], [9.648, 1.973, 6.506], [4.716, 5.544, 7.767], [7.423, 5.703, 15.596], [10.43, 6.488, 9.222], [6.643, 5.344, 6.105], [5.637, 10.237, 9.028], [2.336, 6.854, 8.422], [2.965, 3.714, 7.648], [6.07, 1.26, 8.66], [8.564, 2.17, 11.723], [3.369, 7.318, 11.451], [10.417, 3.417, 6.716], [4.815, 8.59, 6.709], [9.319, 9.012, 12.546], [9.85, 0.458, 8.749], [0.868, 0.663, 10.835], [8.726, 10.446, 13.099], [2.248, 5.111, 14.756], [1.766, 7.162, 11.045], [3.967, 4.629, 5.442], [7.546, 1.38, 8.012], [0.984, 8.976, 9.314], [7.722, 0.86, 12.089], [3.644, 0.997, 6.924], [3.87, 9.921, 6.494], [9.304, 4.615, 6.485], [3.966, 1.627, 11.794], [1.226, 3.705, 5.733], [9.067, 5.708, 9.722], [9.389, 3.592, 11.877], [8.76, 9.914, 6.666], [3.258, 1.998, 5.677], [0.058, 10.13, 9.96], [3.773, 8.761, 11.924], [5.643, 2.321, 9.836], [9.622, 9.194, 10.966], [0.078, 8.574, 13.411], [2.073, 2.758, 8.601], [9.843, 10.677, 15.732], [3.258, 9.531, 23.472], [6.638, 2.122, 17.557], [8.501, 8.189, 21.691], [1.506, 8.417, 23.757], [1.475, 8.273, 21.593], [3.248, 8.274, 19.584], [3.57, 5.309, 20.201], [5.227, 8.159, 17.68], [6.205, 5.759, 19.678], [5.64, 3.96, 17.72], [1.612, 3.039, 21.59], [4.855, 9.573, 19.122], [3.119, 7.04, 21.113], [3.142, 10.796, 19.233], [10.257, 0.504, 24.86], [8.505, 4.602, 25.286], [5.004, 4.601, 25.293], [2.22, 7.978, 14.835], [8.508, 1.796, 25.235], [1.508, 9.856, 25.284], [1.25, 5.85, 20.921], [8.473, 2.792, 21.714], [3.326, 2.939, 19.323], [10.256, 9.532, 23.471], [8.505, 9.854, 25.286], [5.006, 7.044, 25.236], [3.258, 5.751, 24.862], [10.253, 1.754, 23.275], [3.258, 0.501, 24.863], [1.503, 7.046, 25.229], [6.619, 2.561, 19.586], [1.502, 1.797, 25.232], [8.631, 9.716, 19.231], [9.224, 4.703, 18.891], [8.48, 3.164, 17.804], [6.756, 0.502, 24.862], [3.259, 4.282, 23.471], [8.505, 3.166, 23.76], [6.865, 8.7, 19.656], [6.752, 4.283, 23.472], [3.258, 1.755, 23.28], [5.007, 9.852, 25.289], [9.784, 1.578, 17.082], [6.751, 7.005, 23.28], [7.949, 0.364, 17.704], [6.754, 9.533, 23.47], [5.285, 10.76, 20.817], [10.256, 7.004, 23.276], [8.505, 8.417, 23.76], [6.755, 5.751, 24.864], [10.197, 7.14, 21.162], [4.35, 6.063, 16.119], [6.858, 7.18, 21.001], [7.211, 1.908, 15.642], [1.735, 4.182, 19.92], [1.509, 4.604, 25.286], [3.258, 7.005, 23.278], [5.01, 1.795, 25.238], [5.017, 7.797, 21.577], [8.508, 7.043, 25.23], [10.18, 1.705, 21.084], [5.108, 4.011, 19.729], [10.257, 4.28, 23.471], [5.006, 8.415, 23.761], [1.508, 3.166, 23.758], [10.257, 5.752, 24.859], [10.107, 8.338, 19.501], [6.793, 1.556, 21.261], [1.151, 2.222, 17.309], [5.005, 3.164, 23.763], [6.755, 1.757, 23.278], [6.128, 6.164, 17.413], [4.45, 10.414, 13.088], [3.284, 1.472, 21.085], [5.24, 0.688, 17.792], [3.159, 1.504, 17.402], [1.215, 9.87, 14.961], [7.538, 10.155, 15.239], [5.078, 2.982, 21.579], [1.09, 6.649, 13.829], [0.637, 4.989, 18.258], [4.01, 8.412, 15.943], [10.109, 6.129, 15.416], [10.348, 3.245, 19.828], [8.55, 6.217, 17.686], [1.813, 1.858, 12.146], [8.055, 3.788, 14.847], [8.452, 0.398, 20.816], [3.335, 3.456, 16.223], [8.771, 5.843, 20.517], [5.424, 9.52, 14.815], [1.435, 9.602, 19.671], [9.883, 3.087, 15.578], [8.569, 4.438, 12.96], [2.688, 10.057, 16.553], [6.412, 0.91, 12.977], [4.792, 4.436, 14.096], [2.42, 0.566, 13.728], [8.286, 8.216, 15.948], [10.273, 0.507, 18.962], [1.033, 4.149, 16.276]]}, "notes_on_the_results": {"known_limit": "Where our DFT code holds a lanthanide's 4f shell in the core, it uses pslibrary's PAW files with an added f projector. That projector was set by agreement with VASP, so a repeat in VASP isn't wholly independent. "}, "run_times": ["melt and quench of 2 cells with the learned potential PET-MAD, 64 runs (174 atoms): 3,238 to 5,021 s each on 4 vCPUs (AMD EPYC).", "r²SCAN relaxation in our DFT code, 128 runs (174 atoms): 156 to 1,093 s each on 16 vCPUs (AMD EPYC, Intel Xeon).", "HSE06 single point in our DFT code, 4 runs (174 atoms): 609 to 1,750 s each on 16 vCPUs (AMD EPYC, Intel Xeon)."]}